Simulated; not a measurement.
{"material": "amorphous B₀.₆Al₀.₄O₀.₉₁N₀.₃₉ on 4H-SiC", "family": "amorphous insulators on GaN and silicon carbide", "design": {"channel": "4H-SiC", "host": "B", "guest": "Al", "share": 0.4, "nitrogen": 0.3}, "what": "one periodic stack of amorphous B₀.₆Al₀.₄O₀.₉₁N₀.₃₉ and 4H-SiC(0001), with two interfaces", "formula": "Al22B33C120H24N25O57Si120", "method": "Quenched from the melt with the learned potential PET-MAD, and partly relaxed in r²SCAN with the channel's inner planes held. The barriers use this stack's line-up, HSE06 edges for the channel, and dielectric-dependent PBE0 edges for the vibrating glass. The channel is two mirrored halves, whose backs are capped with hydrogen and face each other across a gap.", "check_against_measurements": {"summary": "Barriers for holes were compared with 18 photoemission values from three groups, mostly of simple oxides on GaN. A change of insulator within one group's values was 0.63 eV off, against 1.03 eV for predicting no change, but among the metal oxides alone it was hardly better than predicting no change. Barriers for electrons failed the same check (1.6 eV off, no better than no change), and oxynitrides, the interface's own dipole and the other properties are unchecked.", "properties": {"barrier for holes": {"bar": "missed, with an error in a change of 0.63 eV, where 0.5 was allowed and predicting no change gives 1.03", "least_change_taken_as_resolved": "0.65 eV"}}, "failed": {"barrier for electrons": "an error in a change of 1.63 eV, against a bar of 0.50 and 1.60 for predicting no change"}}, "known_limit": "Against 12 measured cases on GaN and SiC, ten of this method's conduction edges were within about 0.8 eV, as often high as low. MgO's was about 3 eV too low, and that of an oxide of Al and Ti 1.5 eV too high. So a change in the barrier for electrons between insulators was no better than predicting none.", "caveats": ["By our own rule, a cell is partly crystallised if its cations' strongest Bragg peak is over half a perfect crystal's. Glassy ones have 0.15 to 0.4 of it, and some lie between.", "The hybrid's gaps of these glasses can miss those of real films by about 2 eV either way. Silica's is 9.9 eV against a measured 8.9 (Afanas'ev and Stesmans, 2000), and MgO's barriers on GaN are 2.3 eV for holes and 0.1 for electrons, against a measured 1.2 and 2.8 (Supardan and colleagues, 2019)."], "quench_ps": 14.1, "partly_crystallised": false, "strongest_bragg_peak_of_the_cations": 0.189, "barriers_ev": {"electrons": 1.65, "holes": 1.757}, "r2scan_gap_at_one_k_point_ev": 2.176, "largest_force_left_ev_angstrom": 0.094, "structure_from_learned_potential": {"lattice_angstrom": [[9.228, 5.328, 0.0], [-9.228, 5.328, 0.0], [0.0, 0.0, 45.134]], "sites_fractional": [["Si", 0.005, 0.5046, 0.6029], ["Si", 0.1732, 0.8334, 0.6081], ["Si", 0.0011, 0.0033, 0.6063], ["Si", 0.1802, 0.3379, 0.6089], ["Si", 0.3363, 0.6708, 0.6062], ["Si", 0.3323, 0.1686, 0.6073], ["Si", 0.5072, 0.5075, 0.6059], ["Si", 0.6722, 0.8412, 0.6084], ["Si", 0.5043, 0.0065, 0.6071], ["Si", 0.6743, 0.3331, 0.607], ["Si", 0.8295, 0.6627, 0.6062], ["Si", 0.8363, 0.1732, 0.6068], ["C", 0.1715, 0.6711, 0.5914], ["C", 0.3352, 0.0033, 0.5932], ["C", 0.1681, 0.1692, 0.5928], ["C", 0.34, 0.505, 0.5931], ["C", 0.5046, 0.8382, 0.5941], ["C", 0.5054, 0.337, 0.5952], ["C", 0.6701, 0.6735, 0.5926], ["C", 0.8355, 0.0054, 0.5934], ["C", 0.6703, 0.1689, 0.5921], ["C", 0.8346, 0.5009, 0.5918], ["C", 0.0018, 0.8328, 0.5954], ["C", 0.0083, 0.3362, 0.594], ["Si", 0.168, 0.6682, 0.5505], ["Si", 0.3332, 0.0003, 0.5516], ["Si", 0.1666, 0.1672, 0.5513], ["Si", 0.3341, 0.5005, 0.5513], ["Si", 0.501, 0.8343, 0.5518], ["Si", 0.5009, 0.3337, 0.5519], ["Si", 0.6669, 0.6682, 0.551], ["Si", 0.8331, 0.001, 0.5515], ["Si", 0.667, 0.1668, 0.551], ["Si", 0.8329, 0.4999, 0.5506], ["Si", 0.0007, 0.8332, 0.552], ["Si", 0.0019, 0.3331, 0.5516], ["C", 0.1667, 0.5, 0.5376], ["C", 0.3333, 0.8333, 0.5376], ["C", 0.1667, 1.0, 0.5376], ["C", 0.3333, 0.3333, 0.5376], ["C", 0.5, 0.6667, 0.5376], ["C", 0.5, 0.1667, 0.5376], ["C", 0.6667, 0.5, 0.5376], ["C", 0.8333, 0.8333, 0.5376], ["C", 0.6667, 1.0, 0.5376], ["C", 0.8333, 0.3333, 0.5376], ["C", 0.0, 0.6667, 0.5376], ["C", 0.0, 0.1667, 0.5376], ["Si", 0.1667, 0.5, 0.4956], ["Si", 0.3333, 0.8333, 0.4956], ["Si", 0.1667, 1.0, 0.4956], ["Si", 0.3333, 0.3333, 0.4956], ["Si", 0.5, 0.6667, 0.4956], ["Si", 0.5, 0.1667, 0.4956], ["Si", 0.6667, 0.5, 0.4956], ["Si", 0.8333, 0.8333, 0.4956], ["Si", 0.6667, 1.0, 0.4956], ["Si", 0.8333, 0.3333, 0.4956], ["Si", 0.0, 0.6667, 0.4956], ["Si", 0.0, 0.1667, 0.4956], ["C", 0.1667, 0.6667, 0.4816], ["C", 0.3333, 0.0, 0.4816], ["C", 0.1667, 0.1667, 0.4816], ["C", 0.3333, 0.5, 0.4816], ["C", 0.5, 0.8333, 0.4816], ["C", 0.5, 0.3333, 0.4816], ["C", 0.6667, 0.6667, 0.4816], ["C", 0.8333, 0.0, 0.4816], ["C", 0.6667, 0.1667, 0.4816], ["C", 0.8333, 0.5, 0.4816], ["C", 0.0, 0.8333, 0.4816], ["C", 0.0, 0.3333, 0.4816], ["Si", 0.1667, 0.6667, 0.4398], ["Si", 0.3333, 0.0, 0.4398], ["Si", 0.1667, 0.1667, 0.4398], ["Si", 0.3333, 0.5, 0.4398], ["Si", 0.5, 0.8333, 0.4398], ["Si", 0.5, 0.3333, 0.4398], ["Si", 0.6667, 0.6667, 0.4398], ["Si", 0.8333, 0.0, 0.4398], ["Si", 0.6667, 0.1667, 0.4398], ["Si", 0.8333, 0.5, 0.4398], ["Si", 0.0, 0.8333, 0.4398], ["Si", 0.0, 0.3333, 0.4398], ["C", 1.0, 0.5, 0.426], ["C", 0.1667, 0.8333, 0.426], ["C", 0.0, 0.0, 0.426], ["C", 0.1667, 0.3333, 0.426], ["C", 0.3333, 0.6667, 0.426], ["C", 0.3333, 0.1667, 0.426], ["C", 0.5, 0.5, 0.426], ["C", 0.6667, 0.8333, 0.426], ["C", 0.5, 1.0, 0.426], ["C", 0.6667, 0.3333, 0.426], ["C", 0.8333, 0.6667, 0.426], ["C", 0.8333, 0.1667, 0.426], ["Si", 1.0, 0.5, 0.384], ["Si", 0.1667, 0.8333, 0.384], ["Si", 0.0, 0.0, 0.384], ["Si", 0.1667, 0.3333, 0.384], ["Si", 0.3333, 0.6667, 0.384], ["Si", 0.3333, 0.1667, 0.384], ["Si", 0.5, 0.5, 0.384], ["Si", 0.6667, 0.8333, 0.384], ["Si", 0.5, 1.0, 0.384], ["Si", 0.6667, 0.3333, 0.384], ["Si", 0.8333, 0.6667, 0.384], ["Si", 0.8333, 0.1667, 0.384], ["C", 0.1667, 0.6667, 0.3701], ["C", 0.3333, 0.0, 0.3701], ["C", 0.1667, 0.1667, 0.3701], ["C", 0.3333, 0.5, 0.3701], ["C", 0.5, 0.8333, 0.3701], ["C", 0.5, 0.3333, 0.3701], ["C", 0.6667, 0.6667, 0.3701], ["C", 0.8333, 0.0, 0.3701], ["C", 0.6667, 0.1667, 0.3701], ["C", 0.8333, 0.5, 0.3701], ["C", 0.0, 0.8333, 0.3701], ["C", 0.0, 0.3333, 0.3701], ["H", 0.1667, 0.6667, 0.3464], ["H", 0.3333, 0.0, 0.3464], ["H", 0.1667, 0.1667, 0.3464], ["H", 0.3333, 0.5, 0.3464], ["H", 0.5, 0.8333, 0.3464], ["H", 0.5, 0.3333, 0.3464], ["H", 0.6667, 0.6667, 0.3464], ["H", 0.8333, 0.0, 0.3464], ["H", 0.6667, 0.1667, 0.3464], ["H", 0.8333, 0.5, 0.3464], ["H", 0.0, 0.8333, 0.3464], ["H", 0.0, 0.3333, 0.3464], ["Si", 0.9988, 0.5039, 0.0005], ["Si", 0.1598, 0.8356, 0.0007], ["Si", 0.0012, 0.0015, 0.0013], ["Si", 0.1588, 0.3435, 0.0007], ["Si", 0.3422, 0.6739, 0.9976], ["Si", 0.3305, 0.1717, 0.9985], ["Si", 0.4907, 0.4957, 0.9991], ["Si", 0.67, 0.8346, 0.0026], ["Si", 0.5057, 0.0078, 0.998], ["Si", 0.668, 0.3336, 0.9978], ["Si", 0.8295, 0.67, 0.0], ["Si", 0.8284, 0.169, 0.0005], ["C", 0.1698, 0.6709, 0.0119], ["C", 0.3321, 0.0032, 0.0116], ["C", 0.166, 0.174, 0.0133], ["C", 0.3313, 0.5047, 0.0142], ["C", 0.503, 0.8392, 0.0134], ["C", 0.4994, 0.3338, 0.0125], ["C", 0.661, 0.6629, 0.0144], ["C", 0.8356, 0.0042, 0.014], ["C", 0.6649, 0.1694, 0.0149], ["C", 0.833, 0.5042, 0.013], ["C", 0.9963, 0.8342, 0.0157], ["C", 0.9935, 0.3368, 0.0148], ["Si", 0.1677, 0.6673, 0.0551], ["Si", 0.3338, 0.0013, 0.0549], ["Si", 0.1672, 0.1684, 0.0555], ["Si", 0.3334, 0.5013, 0.0556], ["Si", 0.5002, 0.8344, 0.0555], ["Si", 0.5, 0.3331, 0.055], ["Si", 0.6652, 0.6651, 0.0559], ["Si", 0.8339, 0.001, 0.056], ["Si", 0.666, 0.1671, 0.0558], ["Si", 0.833, 0.5003, 0.0553], ["Si", 0.9991, 0.8331, 0.0565], ["Si", 0.9986, 0.334, 0.0562], ["C", 0.1667, 0.5, 0.0696], ["C", 0.3333, 0.8333, 0.0696], ["C", 0.1667, 1.0, 0.0696], ["C", 0.3333, 0.3333, 0.0696], ["C", 0.5, 0.6667, 0.0696], ["C", 0.5, 0.1667, 0.0696], ["C", 0.6667, 0.5, 0.0696], ["C", 0.8333, 0.8333, 0.0696], ["C", 0.6667, 1.0, 0.0696], ["C", 0.8333, 0.3333, 0.0696], ["C", 0.0, 0.6667, 0.0696], ["C", 0.0, 0.1667, 0.0696], ["Si", 0.1667, 0.5, 0.1116], ["Si", 0.3333, 0.8333, 0.1116], ["Si", 0.1667, 1.0, 0.1116], ["Si", 0.3333, 0.3333, 0.1116], ["Si", 0.5, 0.6667, 0.1116], ["Si", 0.5, 0.1667, 0.1116], ["Si", 0.6667, 0.5, 0.1116], ["Si", 0.8333, 0.8333, 0.1116], ["Si", 0.6667, 1.0, 0.1116], ["Si", 0.8333, 0.3333, 0.1116], ["Si", 0.0, 0.6667, 0.1116], ["Si", 0.0, 0.1667, 0.1116], ["C", 0.1667, 0.6667, 0.1255], ["C", 0.3333, 0.0, 0.1255], ["C", 0.1667, 0.1667, 0.1255], ["C", 0.3333, 0.5, 0.1255], ["C", 0.5, 0.8333, 0.1255], ["C", 0.5, 0.3333, 0.1255], ["C", 0.6667, 0.6667, 0.1255], ["C", 0.8333, 0.0, 0.1255], ["C", 0.6667, 0.1667, 0.1255], ["C", 0.8333, 0.5, 0.1255], ["C", 0.0, 0.8333, 0.1255], ["C", 0.0, 0.3333, 0.1255], ["Si", 0.1667, 0.6667, 0.1674], ["Si", 0.3333, 0.0, 0.1674], ["Si", 0.1667, 0.1667, 0.1674], ["Si", 0.3333, 0.5, 0.1674], ["Si", 0.5, 0.8333, 0.1674], ["Si", 0.5, 0.3333, 0.1674], ["Si", 0.6667, 0.6667, 0.1674], ["Si", 0.8333, 0.0, 0.1674], ["Si", 0.6667, 0.1667, 0.1674], ["Si", 0.8333, 0.5, 0.1674], ["Si", 0.0, 0.8333, 0.1674], ["Si", 0.0, 0.3333, 0.1674], ["C", 1.0, 0.5, 0.1812], ["C", 0.1667, 0.8333, 0.1812], ["C", 0.0, 0.0, 0.1812], ["C", 0.1667, 0.3333, 0.1812], ["C", 0.3333, 0.6667, 0.1812], ["C", 0.3333, 0.1667, 0.1812], ["C", 0.5, 0.5, 0.1812], ["C", 0.6667, 0.8333, 0.1812], ["C", 0.5, 1.0, 0.1812], ["C", 0.6667, 0.3333, 0.1812], ["C", 0.8333, 0.6667, 0.1812], ["C", 0.8333, 0.1667, 0.1812], ["Si", 1.0, 0.5, 0.2231], ["Si", 0.1667, 0.8333, 0.2231], ["Si", 0.0, 0.0, 0.2231], ["Si", 0.1667, 0.3333, 0.2231], ["Si", 0.3333, 0.6667, 0.2231], ["Si", 0.3333, 0.1667, 0.2231], ["Si", 0.5, 0.5, 0.2231], ["Si", 0.6667, 0.8333, 0.2231], ["Si", 0.5, 1.0, 0.2231], ["Si", 0.6667, 0.3333, 0.2231], ["Si", 0.8333, 0.6667, 0.2231], ["Si", 0.8333, 0.1667, 0.2231], ["C", 0.1667, 0.6667, 0.2371], ["C", 0.3333, 0.0, 0.2371], ["C", 0.1667, 0.1667, 0.2371], ["C", 0.3333, 0.5, 0.2371], ["C", 0.5, 0.8333, 0.2371], ["C", 0.5, 0.3333, 0.2371], ["C", 0.6667, 0.6667, 0.2371], ["C", 0.8333, 0.0, 0.2371], ["C", 0.6667, 0.1667, 0.2371], ["C", 0.8333, 0.5, 0.2371], ["C", 0.0, 0.8333, 0.2371], ["C", 0.0, 0.3333, 0.2371], ["H", 0.1667, 0.6667, 0.2608], ["H", 0.3333, 0.0, 0.2608], ["H", 0.1667, 0.1667, 0.2608], ["H", 0.3333, 0.5, 0.2608], ["H", 0.5, 0.8333, 0.2608], ["H", 0.5, 0.3333, 0.2608], ["H", 0.6667, 0.6667, 0.2608], ["H", 0.8333, 0.0, 0.2608], ["H", 0.6667, 0.1667, 0.2608], ["H", 0.8333, 0.5, 0.2608], ["H", 0.0, 0.8333, 0.2608], ["H", 0.0, 0.3333, 0.2608], ["B", 0.2195, 0.7006, 0.6544], ["B", 0.6935, 0.1785, 0.9514], ["Al", 0.5323, 0.7584, 0.9395], ["O", 0.5483, 0.2503, 0.8082], ["B", 0.1627, 0.2443, 0.8826], ["O", 0.0056, 0.7748, 0.7988], ["O", 0.3391, 0.9787, 0.6968], ["O", 0.8316, 0.1968, 0.6433], ["O", 0.2357, 0.6282, 0.7771], ["B", 0.3497, 0.9703, 0.8835], ["N", 0.5477, 0.9836, 0.8068], ["B", 0.4172, 0.3502, 0.8965], ["B", 0.9481, 0.6152, 0.7279], ["O", 0.5387, 0.0167, 0.7295], ["O", 0.4902, 0.4674, 0.8804], ["O", 0.3881, 0.5806, 0.7], ["O", 0.5418, 0.6794, 0.7469], ["N", 0.5405, 0.0319, 0.9608], ["B", 0.1655, 0.5656, 0.8018], ["N", 0.5998, 0.4229, 0.7692], ["O", 0.7663, 0.0826, 0.8726], ["Al", 0.2996, 0.1139, 0.9236], ["B", 0.0004, 0.5023, 0.668], ["Al", 0.6091, 0.0451, 0.8907], ["N", 0.7762, 0.5096, 0.9051], ["Al", 0.721, 0.3338, 0.7872], ["O", 0.5269, 0.4351, 0.7104], ["B", 0.7262, 0.5559, 0.7813], ["O", 0.3745, 0.6915, 0.9617], ["N", 0.3082, 0.1528, 0.6451], ["B", 0.4691, 0.968, 0.9335], ["B", 0.6394, 0.9489, 0.8175], ["B", 0.9947, 0.0406, 0.671], ["N", 0.1456, 0.3639, 0.9631], ["O", 0.5257, 0.8896, 0.9162], ["O", 0.9357, 0.4028, 0.8677], ["O", 0.0421, 0.6937, 0.9084], ["O", 0.0222, 0.3902, 0.9194], ["O", 0.967, 0.9215, 0.848], ["O", 0.1255, 0.619, 0.6809], ["N", 0.2058, 0.8927, 0.8744], ["O", 0.7761, 0.8634, 0.7361], ["O", 0.0128, 0.1723, 0.885], ["N", 0.3861, 0.0025, 0.9148], ["O", 0.3102, 0.1838, 0.9612], ["B", 0.9347, 0.8021, 0.7759], ["Al", 0.4642, 0.7558, 0.7189], ["N", 0.2244, 0.3409, 0.6462], ["O", 0.0041, 0.5196, 0.6385], ["Al", 0.2655, 0.3441, 0.8198], ["N", 0.2656, 0.2772, 0.9074], ["O", 0.5443, 0.2122, 0.7046], ["Al", 0.6628, 0.5953, 0.8931], ["O", 0.7866, 0.6304, 0.6419], ["B", 0.6695, 0.6166, 0.6569], ["B", 0.7141, 0.8368, 0.6746], ["B", 0.7256, 0.7214, 0.949], ["O", 0.6293, 0.8778, 0.6969], ["Al", 0.9032, 0.5896, 0.9386], ["B", 0.766, 0.9657, 0.7132], ["O", 0.5027, 0.0247, 0.6427], ["B", 0.6805, 0.1233, 0.7379], ["O", 0.1289, 0.1381, 0.6817], ["Al", 0.3529, 0.5213, 0.663], ["O", 0.0123, 0.9872, 0.9652], ["O", 0.8755, 0.1094, 0.7794], ["O", 0.6835, 0.8516, 0.6445], ["O", 0.479, 0.2756, 0.9097], ["Al", 0.1952, 0.7923, 0.7032], ["Al", 0.2907, 0.3428, 0.9473], ["B", 0.0746, 0.9189, 0.9506], ["B", 0.9402, 0.6347, 0.8147], ["N", 0.6438, 0.6913, 0.9233], ["N", 0.9472, 0.6848, 0.8473], ["Al", 0.9274, 0.5615, 0.8791], ["N", 0.2015, 0.8231, 0.6465], ["O", 0.0541, 0.1941, 0.7425], ["B", 0.2227, 0.101, 0.8002], ["Al", 0.4342, 0.4937, 0.73], ["N", 0.8709, 0.9532, 0.69], ["Al", 0.629, 0.3732, 0.7281], ["O", 0.0138, 0.7562, 0.711], ["O", 0.4457, 0.4104, 0.8118], ["O", 0.0168, 0.9067, 0.7562], ["N", 0.2635, 0.022, 0.8159], ["N", 0.8221, 0.6758, 0.9616], ["B", 0.057, 0.4108, 0.9478], ["Al", 0.885, 0.0393, 0.8535], ["B", 0.5195, 0.361, 0.7969], ["O", 0.9832, 0.0013, 0.642], ["B", 0.8734, 0.7702, 0.8534], ["B", 0.2267, 0.2128, 0.658], ["O", 0.7029, 0.2477, 0.7519], ["Al", 0.8935, 0.2492, 0.8965], ["N", 0.2944, 0.7476, 0.7291], ["N", 0.314, 0.6538, 0.6441], ["N", 0.11, 0.948, 0.92], ["O", 0.1308, 0.8392, 0.9647], ["O", 0.8892, 0.3812, 0.6796], ["O", 0.705, 0.3314, 0.6431], ["B", 0.6888, 0.7429, 0.7531], ["Al", 0.1139, 0.882, 0.8391], ["B", 0.1786, 0.2561, 0.7605], ["O", 0.0555, 0.5746, 0.8163], ["O", 0.2877, 0.3825, 0.7516], ["O", 0.8534, 0.2967, 0.804], ["O", 0.0422, 0.6023, 0.7466], ["N", 0.7128, 0.1958, 0.9164], ["O", 0.1797, 0.4562, 0.8165], ["Al", 0.4555, 0.0664, 0.8231], ["O", 0.0031, 0.5037, 0.9622], ["Al", 0.6578, 0.3331, 0.9217], ["O", 0.4708, 0.0351, 0.8639], ["B", 0.8866, 0.1869, 0.8031], ["B", 0.1937, 0.6636, 0.7507], ["Al", 0.9934, 0.3883, 0.8328], ["B", 0.1182, 0.8441, 0.902], ["B", 0.9137, 0.141, 0.7501], ["O", 0.4573, 0.4731, 0.9634], ["O", 0.6878, 0.6946, 0.6816], ["O", 0.9624, 0.1971, 0.8286], ["N", 0.796, 0.0989, 0.7291], ["B", 0.8009, 0.2966, 0.6556], ["O", 0.684, 0.8184, 0.9663], ["N", 0.774, 0.7036, 0.7715], ["O", 0.7456, 0.723, 0.865], ["B", 0.4753, 0.0739, 0.7114], ["N", 0.1882, 0.1964, 0.7893], ["O", 0.7407, 0.9256, 0.8265], ["O", 0.8114, 0.522, 0.7237], ["Al", 0.3471, 0.0136, 0.6578], ["O", 0.2199, 0.2766, 0.855], ["O", 0.526, 0.5381, 0.6443], ["N", 0.6843, 0.3174, 0.9609], ["N", 0.8103, 0.523, 0.8005], ["Al", 0.9373, 0.8709, 0.7207], ["O", 0.8158, 0.1717, 0.9645]]}, "structure_after_r2scan": {"lattice_angstrom": [[9.228, 5.328, 0.0], [-9.228, 5.328, 0.0], [0.0, 0.0, 45.134]], "sites_fractional": [["Si", 0.0035, 0.5013, 0.6031], ["Si", 0.1712, 0.8291, 0.6076], ["Si", 0.9994, 0.9992, 0.6069], ["Si", 0.178, 0.3332, 0.6091], ["Si", 0.3354, 0.6672, 0.6063], ["Si", 0.3309, 0.1641, 0.608], ["Si", 0.5052, 0.5032, 0.6058], ["Si", 0.6712, 0.8367, 0.6088], ["Si", 0.5022, 0.0031, 0.6078], ["Si", 0.6734, 0.33, 0.6073], ["Si", 0.828, 0.6589, 0.6061], ["Si", 0.8348, 0.1693, 0.6069], ["C", 0.1701, 0.6668, 0.5912], ["C", 0.334, 0.0001, 0.5932], ["C", 0.1667, 0.165, 0.5931], ["C", 0.3381, 0.5012, 0.5932], ["C", 0.5039, 0.8355, 0.5945], ["C", 0.5039, 0.3333, 0.5955], ["C", 0.6686, 0.6699, 0.5926], ["C", 0.8344, 0.0019, 0.5938], ["C", 0.6685, 0.1653, 0.5924], ["C", 0.8338, 0.4977, 0.5918], ["C", 0.0, 0.8297, 0.5953], ["C", 0.0066, 0.3331, 0.594], ["Si", 0.1678, 0.6674, 0.5505], ["Si", 0.3331, 1.0, 0.5516], ["Si", 0.1664, 0.1664, 0.5515], ["Si", 0.3339, 0.5001, 0.5513], ["Si", 0.501, 0.834, 0.552], ["Si", 0.5007, 0.3329, 0.552], ["Si", 0.6667, 0.6678, 0.5511], ["Si", 0.8329, 0.0004, 0.5516], ["Si", 0.6667, 0.1661, 0.5512], ["Si", 0.8327, 0.4993, 0.5506], ["Si", 0.0003, 0.8326, 0.552], ["Si", 0.0017, 0.3326, 0.5516], ["C", 0.1667, 0.5, 0.5376], ["C", 0.3333, 0.8333, 0.5376], ["C", 0.1667, 1.0, 0.5376], ["C", 0.3333, 0.3333, 0.5376], ["C", 0.5, 0.6667, 0.5376], ["C", 0.5, 0.1667, 0.5376], ["C", 0.6667, 0.5, 0.5376], ["C", 0.8333, 0.8333, 0.5376], ["C", 0.6667, 1.0, 0.5376], ["C", 0.8333, 0.3333, 0.5376], ["C", 0.0, 0.6667, 0.5376], ["C", 0.0, 0.1667, 0.5376], ["Si", 0.1667, 0.5, 0.4956], ["Si", 0.3333, 0.8333, 0.4956], ["Si", 0.1667, 1.0, 0.4956], ["Si", 0.3333, 0.3333, 0.4956], ["Si", 0.5, 0.6667, 0.4956], ["Si", 0.5, 0.1667, 0.4956], ["Si", 0.6667, 0.5, 0.4956], ["Si", 0.8333, 0.8333, 0.4956], ["Si", 0.6667, 1.0, 0.4956], ["Si", 0.8333, 0.3333, 0.4956], ["Si", 0.0, 0.6667, 0.4956], ["Si", 0.0, 0.1667, 0.4956], ["C", 0.1667, 0.6667, 0.4816], ["C", 0.3333, 0.0, 0.4816], ["C", 0.1667, 0.1667, 0.4816], ["C", 0.3333, 0.5, 0.4816], ["C", 0.5, 0.8333, 0.4816], ["C", 0.5, 0.3333, 0.4816], ["C", 0.6667, 0.6667, 0.4816], ["C", 0.8333, 0.0, 0.4816], ["C", 0.6667, 0.1667, 0.4816], ["C", 0.8333, 0.5, 0.4816], ["C", 0.0, 0.8333, 0.4816], ["C", 0.0, 0.3333, 0.4816], ["Si", 0.1667, 0.6667, 0.4398], ["Si", 0.3333, 0.0, 0.4398], ["Si", 0.1667, 0.1667, 0.4398], ["Si", 0.3333, 0.5, 0.4398], ["Si", 0.5, 0.8333, 0.4398], ["Si", 0.5, 0.3333, 0.4398], ["Si", 0.6667, 0.6667, 0.4398], ["Si", 0.8333, 0.0, 0.4398], ["Si", 0.6667, 0.1667, 0.4398], ["Si", 0.8333, 0.5, 0.4398], ["Si", 0.0, 0.8333, 0.4398], ["Si", 0.0, 0.3333, 0.4398], ["C", 1.0, 0.5, 0.426], ["C", 0.1667, 0.8333, 0.426], ["C", 0.0, 0.0, 0.426], ["C", 0.1667, 0.3333, 0.426], ["C", 0.3333, 0.6667, 0.426], ["C", 0.3333, 0.1667, 0.426], ["C", 0.5, 0.5, 0.426], ["C", 0.6667, 0.8333, 0.426], ["C", 0.5, 1.0, 0.426], ["C", 0.6667, 0.3333, 0.426], ["C", 0.8333, 0.6667, 0.426], ["C", 0.8333, 0.1667, 0.426], ["Si", 1.0, 0.5, 0.384], ["Si", 0.1667, 0.8333, 0.384], ["Si", 0.0, 0.0, 0.384], ["Si", 0.1667, 0.3333, 0.384], ["Si", 0.3333, 0.6667, 0.384], ["Si", 0.3333, 0.1667, 0.384], ["Si", 0.5, 0.5, 0.384], ["Si", 0.6667, 0.8333, 0.384], ["Si", 0.5, 1.0, 0.384], ["Si", 0.6667, 0.3333, 0.384], ["Si", 0.8333, 0.6667, 0.384], ["Si", 0.8333, 0.1667, 0.384], ["C", 0.1667, 0.6667, 0.3701], ["C", 0.3333, 0.0, 0.3701], ["C", 0.1667, 0.1667, 0.3701], ["C", 0.3333, 0.5, 0.3701], ["C", 0.5, 0.8333, 0.3701], ["C", 0.5, 0.3333, 0.3701], ["C", 0.6667, 0.6667, 0.3701], ["C", 0.8333, 0.0, 0.3701], ["C", 0.6667, 0.1667, 0.3701], ["C", 0.8333, 0.5, 0.3701], ["C", 0.0, 0.8333, 0.3701], ["C", 0.0, 0.3333, 0.3701], ["H", 0.1667, 0.6667, 0.3464], ["H", 0.3333, 0.0, 0.3464], ["H", 0.1667, 0.1667, 0.3464], ["H", 0.3333, 0.5, 0.3464], ["H", 0.5, 0.8333, 0.3464], ["H", 0.5, 0.3333, 0.3464], ["H", 0.6667, 0.6667, 0.3464], ["H", 0.8333, 0.0, 0.3464], ["H", 0.6667, 0.1667, 0.3464], ["H", 0.8333, 0.5, 0.3464], ["H", 0.0, 0.8333, 0.3464], ["H", 0.0, 0.3333, 0.3464], ["Si", 0.9987, 0.4997, 0.001], ["Si", 0.1585, 0.8316, 0.0014], ["Si", 0.9994, 0.9972, 0.0015], ["Si", 0.1572, 0.3388, 0.0012], ["Si", 0.3402, 0.6698, 0.9984], ["Si", 0.3281, 0.1656, 0.9989], ["Si", 0.4874, 0.4905, 0.9992], ["Si", 0.6682, 0.8303, 0.0024], ["Si", 0.5038, 0.0041, 0.9986], ["Si", 0.6676, 0.3314, 0.9976], ["Si", 0.8281, 0.6662, 0.0003], ["Si", 0.8272, 0.1649, 0.0008], ["C", 0.1687, 0.6674, 0.0124], ["C", 0.3307, 0.9992, 0.0123], ["C", 0.1645, 0.1699, 0.0135], ["C", 0.3295, 0.5009, 0.0145], ["C", 0.5022, 0.8361, 0.0136], ["C", 0.4983, 0.3297, 0.0124], ["C", 0.6589, 0.659, 0.0143], ["C", 0.8338, 0.0003, 0.0139], ["C", 0.6641, 0.1674, 0.0148], ["C", 0.8324, 0.5008, 0.0131], ["C", 0.9944, 0.8305, 0.016], ["C", 0.9921, 0.3325, 0.0152], ["Si", 0.1675, 0.6666, 0.0552], ["Si", 0.3335, 0.0005, 0.0551], ["Si", 0.1668, 0.1676, 0.0556], ["Si", 0.3332, 0.5007, 0.0558], ["Si", 0.5002, 0.8338, 0.0555], ["Si", 0.5, 0.3324, 0.0549], ["Si", 0.6646, 0.6643, 0.0559], ["Si", 0.8335, 0.0003, 0.0559], ["Si", 0.6659, 0.1669, 0.0558], ["Si", 0.8329, 0.4998, 0.0553], ["Si", 0.9986, 0.8324, 0.0566], ["Si", 0.9983, 0.3331, 0.0563], ["C", 0.1667, 0.5, 0.0696], ["C", 0.3333, 0.8333, 0.0696], ["C", 0.1667, 1.0, 0.0696], ["C", 0.3333, 0.3333, 0.0696], ["C", 0.5, 0.6667, 0.0696], ["C", 0.5, 0.1667, 0.0696], ["C", 0.6667, 0.5, 0.0696], ["C", 0.8333, 0.8333, 0.0696], ["C", 0.6667, 1.0, 0.0696], ["C", 0.8333, 0.3333, 0.0696], ["C", 0.0, 0.6667, 0.0696], ["C", 0.0, 0.1667, 0.0696], ["Si", 0.1667, 0.5, 0.1116], ["Si", 0.3333, 0.8333, 0.1116], ["Si", 0.1667, 1.0, 0.1116], ["Si", 0.3333, 0.3333, 0.1116], ["Si", 0.5, 0.6667, 0.1116], ["Si", 0.5, 0.1667, 0.1116], ["Si", 0.6667, 0.5, 0.1116], ["Si", 0.8333, 0.8333, 0.1116], ["Si", 0.6667, 1.0, 0.1116], ["Si", 0.8333, 0.3333, 0.1116], ["Si", 0.0, 0.6667, 0.1116], ["Si", 0.0, 0.1667, 0.1116], ["C", 0.1667, 0.6667, 0.1255], ["C", 0.3333, 0.0, 0.1255], ["C", 0.1667, 0.1667, 0.1255], ["C", 0.3333, 0.5, 0.1255], ["C", 0.5, 0.8333, 0.1255], ["C", 0.5, 0.3333, 0.1255], ["C", 0.6667, 0.6667, 0.1255], ["C", 0.8333, 0.0, 0.1255], ["C", 0.6667, 0.1667, 0.1255], ["C", 0.8333, 0.5, 0.1255], ["C", 0.0, 0.8333, 0.1255], ["C", 0.0, 0.3333, 0.1255], ["Si", 0.1667, 0.6667, 0.1674], ["Si", 0.3333, 0.0, 0.1674], ["Si", 0.1667, 0.1667, 0.1674], ["Si", 0.3333, 0.5, 0.1674], ["Si", 0.5, 0.8333, 0.1674], ["Si", 0.5, 0.3333, 0.1674], ["Si", 0.6667, 0.6667, 0.1674], ["Si", 0.8333, 0.0, 0.1674], ["Si", 0.6667, 0.1667, 0.1674], ["Si", 0.8333, 0.5, 0.1674], ["Si", 0.0, 0.8333, 0.1674], ["Si", 0.0, 0.3333, 0.1674], ["C", 1.0, 0.5, 0.1812], ["C", 0.1667, 0.8333, 0.1812], ["C", 0.0, 0.0, 0.1812], ["C", 0.1667, 0.3333, 0.1812], ["C", 0.3333, 0.6667, 0.1812], ["C", 0.3333, 0.1667, 0.1812], ["C", 0.5, 0.5, 0.1812], ["C", 0.6667, 0.8333, 0.1812], ["C", 0.5, 1.0, 0.1812], ["C", 0.6667, 0.3333, 0.1812], ["C", 0.8333, 0.6667, 0.1812], ["C", 0.8333, 0.1667, 0.1812], ["Si", 1.0, 0.5, 0.2231], ["Si", 0.1667, 0.8333, 0.2231], ["Si", 0.0, 0.0, 0.2231], ["Si", 0.1667, 0.3333, 0.2231], ["Si", 0.3333, 0.6667, 0.2231], ["Si", 0.3333, 0.1667, 0.2231], ["Si", 0.5, 0.5, 0.2231], ["Si", 0.6667, 0.8333, 0.2231], ["Si", 0.5, 1.0, 0.2231], ["Si", 0.6667, 0.3333, 0.2231], ["Si", 0.8333, 0.6667, 0.2231], ["Si", 0.8333, 0.1667, 0.2231], ["C", 0.1667, 0.6667, 0.2371], ["C", 0.3333, 0.0, 0.2371], ["C", 0.1667, 0.1667, 0.2371], ["C", 0.3333, 0.5, 0.2371], ["C", 0.5, 0.8333, 0.2371], ["C", 0.5, 0.3333, 0.2371], ["C", 0.6667, 0.6667, 0.2371], ["C", 0.8333, 0.0, 0.2371], ["C", 0.6667, 0.1667, 0.2371], ["C", 0.8333, 0.5, 0.2371], ["C", 0.0, 0.8333, 0.2371], ["C", 0.0, 0.3333, 0.2371], ["H", 0.1667, 0.6667, 0.2608], ["H", 0.3333, 0.0, 0.2608], ["H", 0.1667, 0.1667, 0.2608], ["H", 0.3333, 0.5, 0.2608], ["H", 0.5, 0.8333, 0.2608], ["H", 0.5, 0.3333, 0.2608], ["H", 0.6667, 0.6667, 0.2608], ["H", 0.8333, 0.0, 0.2608], ["H", 0.6667, 0.1667, 0.2608], ["H", 0.8333, 0.5, 0.2608], ["H", 0.0, 0.8333, 0.2608], ["H", 0.0, 0.3333, 0.2608], ["B", 0.2169, 0.6955, 0.6539], ["B", 0.691, 0.1699, 0.9514], ["Al", 0.5267, 0.7431, 0.94], ["O", 0.5355, 0.217, 0.8104], ["B", 0.1486, 0.2155, 0.8836], ["O", 0.9915, 0.7428, 0.7993], ["O", 0.3271, 0.9482, 0.6977], ["O", 0.8304, 0.1907, 0.6435], ["O", 0.2202, 0.5905, 0.7787], ["B", 0.3354, 0.9442, 0.8853], ["N", 0.5189, 0.9378, 0.8084], ["B", 0.4004, 0.3283, 0.8972], ["B", 0.9327, 0.5802, 0.7295], ["O", 0.5275, 0.9821, 0.7298], ["O", 0.4718, 0.4496, 0.8822], ["O", 0.38, 0.5699, 0.7005], ["O", 0.5305, 0.6575, 0.7481], ["N", 0.5372, 0.031, 0.9614], ["B", 0.152, 0.5318, 0.8038], ["N", 0.5873, 0.3888, 0.7712], ["O", 0.7542, 0.0581, 0.8735], ["Al", 0.2833, 0.0912, 0.9243], ["B", 0.9999, 0.4964, 0.6681], ["Al", 0.5985, 0.0235, 0.8914], ["N", 0.7571, 0.4862, 0.9047], ["Al", 0.707, 0.3015, 0.7889], ["O", 0.5141, 0.4173, 0.7114], ["B", 0.7136, 0.5255, 0.7828], ["O", 0.3721, 0.6849, 0.9626], ["N", 0.3037, 0.1434, 0.646], ["B", 0.4623, 0.9561, 0.9348], ["B", 0.6198, 0.9148, 0.8183], ["B", 0.9916, 0.0276, 0.6719], ["N", 0.1406, 0.3538, 0.9636], ["O", 0.5203, 0.8766, 0.918], ["O", 0.9209, 0.3773, 0.8689], ["O", 0.0238, 0.6666, 0.91], ["O", 0.0083, 0.371, 0.9204], ["O", 0.9521, 0.8939, 0.8492], ["O", 0.1253, 0.6127, 0.6809], ["N", 0.1917, 0.8644, 0.8761], ["O", 0.766, 0.834, 0.7365], ["O", 0.9998, 0.1493, 0.8861], ["N", 0.3718, 0.9801, 0.9165], ["O", 0.3051, 0.1715, 0.9616], ["B", 0.9213, 0.7707, 0.7766], ["Al", 0.4596, 0.7456, 0.721], ["N", 0.2227, 0.3334, 0.6465], ["O", 0.0022, 0.5157, 0.6387], ["Al", 0.253, 0.3112, 0.8214], ["N", 0.2502, 0.2562, 0.9087], ["O", 0.519, 0.1823, 0.7098], ["Al", 0.6484, 0.5751, 0.8933], ["O", 0.783, 0.6214, 0.6415], ["B", 0.6652, 0.6051, 0.6565], ["B", 0.7098, 0.8199, 0.6751], ["B", 0.7228, 0.7118, 0.9489], ["O", 0.6246, 0.8577, 0.6973], ["Al", 0.8719, 0.5488, 0.9405], ["B", 0.7601, 0.9423, 0.7138], ["O", 0.497, 0.0192, 0.6434], ["B", 0.67, 0.0909, 0.7398], ["O", 0.1245, 0.1297, 0.6822], ["Al", 0.3483, 0.5141, 0.6632], ["O", 0.0067, 0.9775, 0.9655], ["O", 0.8685, 0.0845, 0.7804], ["O", 0.6817, 0.8399, 0.6451], ["O", 0.4618, 0.25, 0.909], ["Al", 0.1837, 0.765, 0.7072], ["Al", 0.2824, 0.3278, 0.9479], ["B", 0.0632, 0.9019, 0.9513], ["B", 0.9261, 0.6062, 0.816], ["N", 0.6392, 0.6783, 0.9234], ["N", 0.9338, 0.6581, 0.8481], ["Al", 0.9145, 0.5377, 0.8807], ["N", 0.1972, 0.8148, 0.6454], ["O", 0.0453, 0.1665, 0.7432], ["B", 0.208, 0.0687, 0.8005], ["Al", 0.4176, 0.4756, 0.7298], ["N", 0.8689, 0.9339, 0.6909], ["Al", 0.6084, 0.3506, 0.7301], ["O", 0.9982, 0.7232, 0.7128], ["O", 0.4339, 0.3777, 0.814], ["O", 0.0047, 0.877, 0.7572], ["N", 0.2476, 0.9904, 0.817], ["N", 0.8166, 0.6645, 0.9618], ["B", 0.0491, 0.3971, 0.9486], ["Al", 0.8709, 0.0124, 0.8544], ["B", 0.5054, 0.3266, 0.7988], ["O", 0.9803, 0.9937, 0.6426], ["B", 0.8573, 0.7415, 0.8534], ["B", 0.222, 0.2042, 0.6584], ["O", 0.6863, 0.2058, 0.7554], ["Al", 0.8827, 0.2286, 0.8975], ["N", 0.285, 0.7238, 0.7327], ["N", 0.3116, 0.648, 0.6442], ["N", 0.0946, 0.9245, 0.9206], ["O", 0.1292, 0.8331, 0.9658], ["O", 0.8897, 0.3751, 0.6797], ["O", 0.7042, 0.3263, 0.6435], ["B", 0.6777, 0.7149, 0.7539], ["Al", 0.1001, 0.8544, 0.841], ["B", 0.17, 0.2304, 0.761], ["O", 0.0439, 0.5443, 0.818], ["O", 0.2776, 0.3588, 0.7523], ["O", 0.8397, 0.2656, 0.806], ["O", 0.0299, 0.5668, 0.7471], ["N", 0.7025, 0.178, 0.9166], ["O", 0.1681, 0.4249, 0.819], ["Al", 0.4382, 0.0318, 0.8245], ["O", 0.9991, 0.4917, 0.963], ["Al", 0.6408, 0.3097, 0.9206], ["O", 0.4568, 0.0084, 0.8655], ["B", 0.8771, 0.1589, 0.8044], ["B", 0.1813, 0.6306, 0.7527], ["Al", 0.9796, 0.3591, 0.8345], ["B", 0.1016, 0.8166, 0.9035], ["B", 0.9054, 0.114, 0.7512], ["O", 0.4487, 0.4613, 0.9636], ["O", 0.6819, 0.677, 0.6819], ["O", 0.9536, 0.1691, 0.8298], ["N", 0.7869, 0.0708, 0.7304], ["B", 0.8005, 0.291, 0.6556], ["O", 0.6804, 0.8102, 0.966], ["N", 0.7604, 0.6727, 0.7724], ["O", 0.7263, 0.6925, 0.8636], ["B", 0.46, 0.0424, 0.7137], ["N", 0.1797, 0.1689, 0.7897], ["O", 0.7293, 0.9034, 0.8267], ["O", 0.7958, 0.4866, 0.7259], ["Al", 0.3383, 0.9998, 0.6588], ["O", 0.2072, 0.235, 0.8561], ["O", 0.5216, 0.5302, 0.6441], ["N", 0.691, 0.3218, 0.9599], ["N", 0.7965, 0.4924, 0.8021], ["Al", 0.9262, 0.8425, 0.7216], ["O", 0.813, 0.1658, 0.9648]]}, "definitions": "The barrier for holes is the channel's valence edge less the insulator's, and that for electrons is the insulator's conduction edge less the channel's. By our own rule, the glass's valence edge passes over one filled level for every 20 anions, which in oxides usually puts it 0.2 to 0.7 eV under the highest, and with nitrogen can put it further. Its conduction edge passes over up to as many empty levels that are spread over fewer than ten atoms.", "run_times": ["r²SCAN and HSE06 on the channel's crystal (8 atoms): 8 s on 16 vCPUs (Intel Xeon).", "melt, quench and vibrations of the glass with PET-MAD, 6 runs (138 atoms): 3,059 to 3,346 s each on 4 vCPUs (AMD EPYC).", "r²SCAN relaxation of the glass in the DFT code, 6 runs (138 atoms): 122 to 780 s each on 16 vCPUs (AMD EPYC, Intel Xeon).", "levels of the glass in the DFT code, once with HSE06 and twice with dielectric-dependent PBE0, 6 runs (138 atoms): 186 to 564 s each on 16 vCPUs (AMD EPYC, Intel Xeon).", "melt and quench of the insulator on the channel with PET-MAD, 10 runs (305 atoms): 953 to 2,760 s each on 16 vCPUs (AMD EPYC, Intel Xeon).", "r²SCAN relaxation of the stack in the DFT code, 10 runs (401 atoms): 177 to 413 s each on 16 vCPUs (AMD EPYC, Intel Xeon)."]}